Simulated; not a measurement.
{"film": "amorphous In–Ga–Zn oxide (In:Ga:Zn = 5:1:6)", "defect": "one H in an oxygen vacancy", "method": "Plane-wave PAW DFT in VASP 6.6.1, with the potentials In_d, Ga_d_GW, Zn, O and H, at 450 eV, in a periodic amorphous cell of about 72 metal atoms, made self-consistent at the one k-point (¼, ¼, ¼). Each run begins with a rough one in PBEsol, which in a charged cell gives a BRMIX warning, as it starts from neutral atoms. Every run is a single point at a structure that r²SCAN relaxed in our DFT code, in a cell that a learned potential had quenched. A defect's structure is a minimum from a search about one site. It needn't be the lowest there, nor its charge the stable one. The cell has one defect for about 100 O, and a uniform background cancels any charge. Its O are matched to the perfect film's by the least movement, which also names any vacant site, and a distance from the defect is from the nearest of that site and its H. r²SCAN and LAK are meta-GGAs, and HSE06 is a screened hybrid. A shift is a core electron's binding energy, as XPS sees it, less its element's mean in the perfect cell. An initial-state shift has no hole, and is that of the depth of r²SCAN's 1s level, for the metals too. A shift with the hole comes from the cost in total energy of taking an electron from one atom's O 1s, In 3d, Ga 2p or Zn 2p shell and out of the cell, while the valence electrons relax, without spin, and the atoms and the other core electrons are held. That cost less the 1s level's depth is set against its mean over eight O, or two atoms of that metal, drawn at random from the perfect cell, and the difference is added to the initial-state shift. A defect's cell is aligned with the perfect one on the levels of the half of the atoms that lie furthest from the defect. The atoms described are any hydroxyl's O, the nearest metal to any H on metal and, where electrons are trapped, the nearby metal or pair of metals whose spheres gain most s electrons in r²SCAN. Beside an H, those must also match the metals that hold the electrons in our DFT code. If that leaves no O or no metal, the most changed one is added, which is that within 4 Å whose 1s level the defect moves most, up or down. In, Ga and Zn count as bonded to O within 2.65, 2.35 and 2.5 Å, and to H within 2.45, 2.2 and 2.25, and H to O within 1.3.", "film's_making": "The film is modelled by 7 cubic, periodic and stoichiometric cells of 162 atoms, with no surface and no hydrogen of their own. A learned potential cooled each from a melt, at 10 K/ps from 1,900 to 700 K, at no pressure. 1 more of this film's cells was dropped for beginning to crystallise. r²SCAN relaxed the cells to zero pressure, though a cube keeps a shear stress of about 1 GPa, and aged them: it put a vacancy (neutral, and +2) or a proton at each O, or a hydride beside each metal atom, relaxed, undid that and relaxed again, and kept any form that was over 0.04 eV lower with no O–O or metal–metal bond. A wider search can still find lower ones. A sputtered or ALD film isn't made so, and its structure may differ.", "known_errors": "An initial-state shift can have the wrong sign beside a defect: in our first 450 or so defects, r²SCAN's hole added 0.4 to 1.0 eV at a hydroxyl, and took 0.3 to 1.0 eV from a metal with trapped electrons, 0.2 ± 0.1 from a hydride's metal and 0.1 ± 0.2 from an O beside a vacancy. Beside a charged defect that was alone, with no free carriers, the shifts would be roughly 0.2 eV higher for each positive charge and lower for each negative one, which can be 100% of them, and that isn't added. The few drawn atoms leave the zero of the shifts with a hole unsure by about 0.04 eV, or 8% of a shift of 0.5 eV. In five defects' cells, a cutoff of 600 eV or four k-points moved r²SCAN's shifts by at most 0.01 eV, or 2% of their mean size. Between gases, such shifts were within about 5% of those of PySCF with all electrons, though each metal had only two or three gases. No larger cell was tried, and no second code has repeated a film.", "lab_check": "Against hydroxyls' measured O 1s shifts in eight crystalline hydroxides and oxyhydroxides, r²SCAN's were 14% (0.16 eV) off on average, mostly too small, which passes our bar of 25%. LAK's and HSE06's were 12% off. In amorphous InGaZnO₄, ZnGa₂O₄ and ZnAl₂O₄, seven separations of O 1s from a metal's line, less the same in that metal's own oxide, were 92% (0.23 eV) off in r²SCAN, which misses that bar, though the sources themselves scatter by 0.1 to 0.3 eV. The shifts of metal–metal bonds in GaSe and InSe had the right sign and were 33% too small, but are too few for a test. No shift at a vacancy or a hydride was checked.", "series": "XPS shifts: single H atoms in oxygen vacancies in amorphous In–Ga–Zn oxide (In:Ga:Zn = 5:1:6)", "cell": {"name": "cell 6, site 130", "atoms_with_no_defect": "In30 Ga6 Zn36 O90", "side_Å": 12.75, "film's_density_g/cm³": 6.14}, "charge": "−1", "hydrogen_is": "H on metal", "metals_about_the_vacant_site_in_the_perfect_film": "InZn2", "atoms_within_4_Å_of_the_defect_or_described_below,_by_their_numbers_in_this_cell,_xyz_in_Å": "the vacant site: 0.46 -0.46 0.40; H 161: 0.00 0.00 0.00; Zn 56: -1.26 -1.00 -0.26; Zn 68: 0.30 1.51 0.59; In 15: 2.45 -1.49 -0.51; In 27: 2.61 0.10 1.91; O 150: -1.18 -2.52 1.22; Zn 61: 0.91 -2.46 2.28; O 146: 1.59 -3.12 0.56; O 78: 1.86 2.18 -0.39; O 137: 1.23 1.55 2.33; O 126: -0.86 -2.31 -1.54; O 149: -1.10 2.76 0.19; O 101: -2.97 -0.29 0.18; Zn 45: -1.60 -1.08 2.50; Zn 65: -2.55 1.52 0.88; O 105: 0.04 -1.14 3.51; O 95: -1.83 0.88 2.55; O 159: 2.11 -0.67 -2.42; Zn 39: 2.74 1.05 -1.74; In 7: -0.23 -3.96 -0.18; O 136: 2.70 -1.72 3.15; O 117: -2.56 1.31 -2.53; In 25: -0.11 0.99 3.98", "about_this_form": ["A wider search in r²SCAN has since found a lower form at this site and charge.", "Its H is bonded as at charge +1, and metals nearby trap the two further electrons. Except in Ga-rich films with no In, such forms nearly always lie over their site's form at +1 in HSE06, even with the Fermi level at the conduction edge."], "atoms": [{"line": "O 1s of atom 137", "is": "the most changed O within 4 Å", "neighbours_(and_how_many_O_each_metal_has)": "Zn at 1.98 Å (3 O), In at 2.05 Å (3 O), In at 2.20 Å (6 O), Zn at 2.38 Å (5 O)", "from_the_defect_Å": 2.9, "in_the_perfect_film": "Zn at 1.99 Å (4 O), In at 2.08 Å (5 O), In at 2.23 Å (6 O), Zn at 2.27 Å (5 O)", "moved_from_there_Å": 0.25, "initial-state_shift_in_r²SCAN_eV": 0.23, "of_which_the_change_from_the_perfect_film_eV": 0.43, "shift_with_the_hole_eV": {"r²SCAN": -0.1, "LAK": -0.1, "HSE06": -0.09}}, {"line": "Zn 2p of atom 56", "is": "the nearest metal to an H on metal", "neighbours": "O at 1.88, 1.90 and 2.13 Å; H at 1.63 Å; nearest metal Zn at 2.78 Å", "from_the_defect_Å": 1.63, "in_the_perfect_film": "O at 1.90, 1.92, 1.93 and 2.12 Å; nearest metal Zn at 2.77 Å", "moved_from_there_Å": 0.12, "initial-state_shift_in_r²SCAN_eV": 0.73, "of_which_the_change_from_the_perfect_film_eV": 0.64, "shift_with_the_hole_eV": {"r²SCAN": 0.36, "LAK": 0.32, "HSE06": 0.34}}, {"line": "In 3d of atom 27", "is": "a metal with a share of the trapped electrons", "neighbours": "O at 2.05, 2.18 and 2.21 Å; nearest metal In at 2.90 Å", "from_the_defect_Å": 2.69, "in_the_perfect_film": "O at 2.08, 2.11, 2.18, 2.24 and 2.38 Å; nearest metal Zn at 2.95 Å", "moved_from_there_Å": 2.15, "s_electrons_gained_in_r²SCAN": 0.17, "initial-state_shift_in_r²SCAN_eV": 0.81, "of_which_the_change_from_the_perfect_film_eV": 0.2, "shift_with_the_hole_eV": {"r²SCAN": 0.2, "LAK": 0.19, "HSE06": 0.23}}, {"line": "In 3d of atom 15", "is": "a metal with a share of the trapped electrons", "neighbours": "O at 2.10, 2.13, 2.22 and 2.27 Å; nearest metal Zn at 2.84 Å", "from_the_defect_Å": 2.43, "in_the_perfect_film": "O at 2.09, 2.09, 2.11, 2.13 and 2.29 Å; nearest metal Zn at 2.99 Å", "moved_from_there_Å": 0.54, "s_electrons_gained_in_r²SCAN": 0.1, "initial-state_shift_in_r²SCAN_eV": 0.48, "of_which_the_change_from_the_perfect_film_eV": 0.59, "shift_with_the_hole_eV": {"r²SCAN": -0.08, "LAK": -0.11, "HSE06": -0.08}}], "other_atoms_within_4_Å": {"columns": "the atom (and its neighbours), its distance from the defect in Å, its initial-state shift in r²SCAN, and the change in that from the perfect film, in eV", "rows": ["Zn 68 (3 O and 1 H, was 4 O) 1.65 0.65 0.88", "O 150 (In2Zn3) 2.76 0.24 0.17", "Zn 61 (5 O) 2.78 0.44 0.35", "O 146 (In2Zn, was In3Zn) 2.89 0.18 0.10", "O 78 (InZn3) 2.89 0.21 0.09", "O 126 (InZn3) 2.91 -0.07 -0.01", "O 149 (In2Zn2) 2.97 0.10 0.05", "O 101 (Zn4) 2.99 -0.10 -0.17", "Zn 45 (4 O) 3.01 0.30 0.03", "Zn 65 (4 O) 3.10 0.12 0.16", "O 105 (InZn3) 3.21 -0.09 0.13", "O 95 (In2Zn2) 3.26 0.31 -0.02", "O 159 (In2Zn2) 3.27 -0.11 -0.15", "Zn 39 (4 O) 3.41 -0.04 0.00", "In 7 (6 O) 3.61 -0.05 0.07", "O 136 (In3Zn) 3.76 0.37 0.41", "O 117 (InZn3) 3.83 -0.24 0.01", "In 25 (6 O) 3.90 -0.45 -0.06"]}, "initial-state_shifts_in_r²SCAN_of_the_cell's_89_O": {"mean_change_from_the_perfect_film_of_the_12_within_4_Å_eV": 0.09, "greatest_eV": {"here": 0.99, "at_the_same_sites_in_the_perfect_film": 0.93}, "number_over_+0.8_eV": {"here": 1, "at_the_same_sites_in_the_perfect_film": 1}}, "rough_addition_to_the_shifts_beside_the_defect_if_it_were_alone,_with_no_background_or_free_carriers,_as_a_point_charge_in_the_film's_calculated_static_permittivity_eV": -0.2, "mean_seconds_for_one_hole_on_16_vCPUs,_with_the_last_two_starting_from_r²SCAN's_orbitals": {"the start in PBEsol": 211, "r²SCAN": 347, "LAK": 394, "HSE06": 2400}, "run_times": ["r²SCAN ground state, with core levels and field gradients, in VASP, 2 runs (162 atoms): 437 to 634 s each on 16 vCPUs (AMD EPYC, Intel Xeon).", "single points with a core hole in r²SCAN, then LAK, then HSE06, in VASP, 4 runs (162 atoms): 2,789 to 3,866 s each on 16 vCPUs (AMD EPYC, Intel Xeon).", "LAK ground state, with core levels and field gradients, in VASP (162 atoms): 686 s on 16 vCPUs (AMD EPYC).", "HSE06 ground state, with core levels and field gradients, in VASP (162 atoms): 2,432 s on 16 vCPUs (AMD EPYC)."]}